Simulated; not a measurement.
{"title": "The residual resistivity of TiSi2 (C49) with Ti on sites of Si, 6.1 for each 100 of all its sites, which is 9% of its Si sites", "composition, at.%": {"Ti": 39.4, "Si": 60.6}, "the perfect crystal": "TiSi2 (C49), Cmcm (63)", "series": ["The residual resistivity of TiSi2 (C49) with Ti on sites of Si", "The residual resistivity of TiSi2 (C49) with defects, about 6 for each 100 of all the crystal's sites", "The residual resistivity of silicides with the other element on sites of Si, about 6 for each 100 of all the crystal's sites"], "method": "The Kubo–Greenwood formula, summed by our own script on the levels and velocities of plane-wave PAW DFT in VASP 6.6.1, in r²SCAN, PBEsol and LDA, all on structures that PBEsol relaxed at 400 eV on 2×2×2 k-points. Each method has one self-consistent run on each cell, on 8 other inequivalent k-points, at 400 eV, with a Gaussian smearing of 0.1 eV and the PBE PAW datasets Si and Ti_pv. The runs have no spin, and no moments were tried. A periodic cell conducts perfectly by itself, so each one's conductivity, as a mean over directions, was summed with an added scattering rate η of 0.1 to 0.5 eV (a Lorentzian's half width), and fitted to 1/(ρ + aη) + cη. The result is the cells' mean ρ, and the extrapolation is our own. The atoms are at rest, so it leaves out phonons, as well as grain boundaries, surfaces, spin–orbit coupling and localisation beyond the cell.", "structures found by": "Three supercells of different shapes each had 66 Ti and 132 Si sites. In each, 12 random Si atoms were replaced by Ti. Each cell was shaken and relaxed on the learned potential PET-MAD, and PBEsol then relaxed its atoms and its cell. The disorder is frozen in, and wasn't annealed. We didn't calculate whether the crystal would hold so much, or would hold it in this form, so a real film may instead have other defects, clusters or a second phase.", "our tests": "We compared about 680 of our results with about 3 defects for each 100 sites, in PBEsol, with the dilute limit by another method and program, which they needn't match exactly. In hosts with ample carriers, about 530 defects with no spin gave a median of 0.99 times that limit, with four fifths between 0.78 and 1.22 times, and all between 0.3 and 2.5. Another 70 weak scatterers, whose limit is under 5 µΩ·cm, gave 0.8 to 2.3 times, and 34 that were run with spin 0.2 to 1.9. In semimetals and other hosts with few carriers, 46 gave 0.1 to 3.3 times. That leaves out the cases that we call unresolved and ten whose guests lay in another place, and no larger amount was compared. The functionals share these errors, so their spread is no bound on them.", "lab check": "This method narrowly passed its lab check on crystals. r²SCAN (or PBEsol, for three with moments) was off by a factor of 1.32 on average, where our limit for passing is 1.35, against the measured residual resistivities of 21 crystals with 2 to 26% of vacancies or solutes. It gave 0.6 to 1.3 times the measured value, but 3.5 times for one nitride whose perfect crystal is unstable. It put in the right order all ten pairs that differ only in amount, and whose measured values differ by over 20%. None had interstitials or exchanged atoms, and none was of NiAl, TiN, Ru, Mo, Rh or Ir.", "results": {"r²SCAN": {"the residual resistivity, in µΩ·cm": 186, "the same from each cell alone, µΩ·cm": [183, 196, 179], "the same from η of 0.2 to 0.6 eV, µΩ·cm": 191, "the same for the perfect crystal, which should give zero, µΩ·cm": 7.4, "states at the Fermi level, per eV and atom": 0.36, "the perfect crystal's states there": 0.24}, "PBEsol": {"the residual resistivity, in µΩ·cm": 185, "the same from each cell alone, µΩ·cm": [186, 190, 179], "the same from η of 0.2 to 0.6 eV, µΩ·cm": 189, "the same for the perfect crystal, which should give zero, µΩ·cm": 8.8, "states at the Fermi level, per eV and atom": 0.4, "the perfect crystal's states there": 0.26}, "LDA": {"the residual resistivity, in µΩ·cm": 185, "the same from each cell alone, µΩ·cm": [187, 190, 180], "the same from η of 0.2 to 0.6 eV, µΩ·cm": 189, "the same for the perfect crystal, which should give zero, µΩ·cm": 9.2, "states at the Fermi level, per eV and atom": 0.4, "the perfect crystal's states there": 0.26}}, "the methods' range, as % of their mean": 1, "the resistivity over the number of defects for each 100 of all the sites, µΩ·cm": {"r²SCAN": 31, "PBEsol": 31, "LDA": 31}, "each element's rough share of the states at the Fermi level within the atoms' spheres, in r²SCAN, %": {"Ti": 89, "Si": 11}, "the relaxed cells, in PBEsol": {"density, g/cm³": 4.21, "the perfect crystal's density, g/cm³": 4.13, "swelling over the perfect crystal with as many sites, % by volume (unsure by 0.5 points or more)": 1.6, "the largest principal strain of any cell against the perfect crystal, at equal volumes, % (unsure by up to 2 points)": 2.7, "rms move of the atoms from their sites, Å": 0.15, "shortest and typical distance from an atom of the first element to the nearest of the second, Å": {"Ti–Ti": [2.46, 2.72], "Ti–Si": [2.46, 2.55], "Si–Si": [2.34, 2.47]}}, "the first cell": {"vectors, Å": [[1.796, -6.537, -10.839], [14.403, 0.008, 3.615], [-0.004, -13.063, 7.218]], "atoms, Å": [["Si", 3.62, -7.23, -8.1], ["Si", 3.65, -18.69, -2.7], ["Si", 3.67, -16.24, -0.92], ["Si", 1.8, -3.22, 0.94], ["Si", 3.54, -7.24, -4.52], ["Si", 3.6, -5.64, -6.31], ["Si", 3.67, -3.24, -4.5], ["Si", 3.59, -9.78, -6.33], ["Si", 3.58, -7.24, -0.95], ["Si", 3.53, -5.58, -2.72], ["Si", 3.6, -3.23, -0.87], ["Si", 3.56, -9.81, -2.73], ["Si", 3.54, -7.34, 2.69], ["Si", 3.58, -5.7, 0.91], ["Si", 5.38, -9.78, -8.11], ["Si", 3.59, -9.81, 0.88], ["Si", 5.41, -13.95, -4.51], ["Si", 5.35, -12.31, -6.35], ["Si", 5.32, -9.77, -4.53], ["Si", 3.6, -9.81, 4.49], ["Si", 5.32, -13.93, -0.97], ["Si", 5.35, -12.25, -2.72], ["Si", 5.31, -9.75, -0.94], ["Si", 5.49, -13.77, 2.74], ["Si", 5.38, -12.25, 0.86], ["Si", 5.37, -9.79, 2.67], ["Si", 5.41, -16.3, 0.95], ["Si", 5.37, -13.76, 6.39], ["Si", 5.49, -12.13, 4.52], ["Si", 5.42, -9.76, 6.3], ["Si", 5.41, -3.29, -2.65], ["Si", 7.16, -7.28, -8.12], ["Si", 7.14, -18.67, -2.67], ["Si", 7.21, -16.29, -0.87], ["Si", 5.39, -3.3, 0.91], ["Si", 7.23, -7.44, -4.54], ["Si", 7.21, -5.74, -6.27], ["Si", 7.16, -16.26, 2.75], ["Si", 7.12, -9.78, -6.34], ["Si", 7.17, -5.93, -2.67], ["Si", 7.16, -3.31, -0.9], ["Si", 7.17, -9.74, -2.82], ["Si", 7.21, -7.34, 2.73], ["Si", 7.23, -5.84, 0.81], ["Si", 7.15, -3.31, 2.75], ["Si", 7.19, -9.73, 0.93], ["Si", 8.96, -14.04, -4.56], ["Si", 7.16, -5.67, 4.59], ["Si", 8.99, -13.77, -0.95], ["Si", 8.95, -12.21, -2.85], ["Si", 9.02, -9.75, -0.95], ["Si", 8.98, -16.32, -2.66], ["Si", 9.04, -12.4, 0.95], ["Si", 8.99, -9.7, 2.71], ["Si", 9.0, -16.26, 0.87], ["Si", 8.94, -13.91, 6.37], ["Si", 8.87, -12.38, 4.47], ["Si", 8.96, -9.74, 6.38], ["Si", 8.99, -3.21, -2.66], ["Si", 9.05, -0.92, 2.71], ["Si", 8.97, -12.27, 8.2], ["Si", 10.8, -16.3, -0.89], ["Si", 10.77, -7.49, -4.52], ["Si", 10.79, -5.8, -6.27], ["Si", 10.83, -16.23, 2.7], ["Si", 10.9, -9.8, -6.32], ["Si", 10.83, -7.27, -0.93], ["Si", 10.83, -5.75, -2.79], ["Si", 10.8, -3.26, -0.91], ["Si", 10.82, -9.78, -2.76], ["Si", 10.79, -5.79, 0.97], ["Si", 10.79, -3.23, 2.72], ["Si", 10.75, -9.81, 0.87], ["Si", 10.87, -7.46, 6.35], ["Si", 10.88, -5.94, 4.46], ["Si", 12.65, -9.78, -4.52], ["Si", 10.79, -9.75, 4.58], ["Si", 12.59, -13.64, -0.87], ["Si", 12.65, -12.29, -2.77], ["Si", 12.62, -9.83, -1.01], ["Si", 12.53, -16.34, -2.69], ["Si", 12.58, -13.57, 2.63], ["Si", 12.65, -9.81, 2.75], ["Si", 12.58, -16.29, 0.88], ["Si", 12.58, -13.85, 6.32], ["Si", 12.59, -12.13, 4.62], ["Si", 12.58, -16.3, 4.52], ["Si", 12.57, -12.33, 8.16], ["Si", 14.37, -16.37, -0.92], ["Si", 12.6, -3.25, 0.89], ["Si", 14.42, -7.26, -4.47], ["Si", 14.4, -5.85, -6.37], ["Si", 14.31, -16.23, 2.69], ["Si", 12.63, -3.22, 4.56], ["Si", 14.44, -7.26, -0.91], ["Si", 14.38, -5.66, -2.71], ["Si", 14.36, -3.22, -0.92], ["Si", 14.45, -9.78, -2.73], ["Si", 14.39, -7.25, 2.66], ["Si", 14.46, -5.59, 0.89], ["Si", 14.45, -3.15, 2.73], ["Si", 14.48, -9.86, 0.88], ["Si", 14.41, -7.49, 6.33], ["Si", 14.42, -5.77, 4.56], ["Si", 1.82, -9.76, -8.12], ["Si", 14.45, -9.82, 4.53], ["Si", 1.8, -13.88, -4.58], ["Si", 1.83, -12.33, -6.41], ["Si", 1.8, -9.78, -4.55], ["Si", 14.45, -9.82, 8.15], ["Si", 1.77, -12.48, -2.65], ["Si", 1.8, -9.82, -0.9], ["Si", 1.77, -16.31, -2.78], ["Si", 1.84, -13.92, 2.77], ["Si", 1.85, -12.49, 0.83], ["Si", 1.82, -9.79, 2.7], ["Si", 1.81, -16.24, 0.98], ["Si", 1.78, -0.85, -0.89], ["Si", 1.81, -12.25, 4.54], ["Si", 3.58, -16.36, -4.54], ["Ti", 1.8, -5.18, 2.71], ["Ti", 3.58, -14.37, -2.84], ["Ti", 3.56, -11.77, -4.54], ["Ti", 3.73, -14.33, 1.03], ["Ti", 3.59, -11.76, -0.93], ["Ti", 3.73, -14.32, 4.55], ["Ti", 3.57, -11.76, 2.7], ["Ti", 3.59, -1.29, 0.95], ["Ti", 3.57, -11.77, 6.28], ["Ti", 5.36, -7.8, -6.31], ["Ti", 5.4, -18.24, -0.82], ["Ti", 5.27, -7.81, -2.83], ["Ti", 5.45, -16.3, -2.77], ["Ti", 5.45, -5.2, -4.5], ["Ti", 5.29, -7.81, 0.97], ["Ti", 5.37, -5.25, -0.91], ["Ti", 5.34, -7.8, 4.45], ["Ti", 5.37, -5.24, 2.7], ["Ti", 7.26, -14.3, -2.69], ["Ti", 7.03, -11.77, -4.55], ["Ti", 7.12, -14.3, 0.78], ["Ti", 7.18, -11.68, -0.92], ["Ti", 7.08, -14.36, 4.65], ["Ti", 7.13, -7.88, -0.92], ["Ti", 7.22, -11.74, 2.59], ["Ti", 7.11, -1.3, 0.96], ["Ti", 7.22, -11.77, 6.44], ["Ti", 8.99, -7.82, -6.36], ["Ti", 9.02, -9.93, -4.62], ["Ti", 7.19, -9.83, 4.52], ["Ti", 9.02, -18.27, -0.84], ["Ti", 9.07, -7.81, -2.78], ["Ti", 8.98, -5.15, -4.51], ["Ti", 9.03, -7.82, 0.85], ["Ti", 8.96, -14.32, 2.72], ["Ti", 9.02, -5.27, -1.0], ["Ti", 8.98, -7.76, 4.59], ["Ti", 9.01, -5.3, 2.77], ["Ti", 10.78, -14.33, -2.69], ["Ti", 8.97, -3.31, 0.92], ["Ti", 10.95, -11.8, -4.55], ["Ti", 10.86, -14.3, 0.8], ["Ti", 10.7, -11.73, -1.04], ["Ti", 10.88, -14.3, 4.58], ["Ti", 10.71, -11.73, 2.82], ["Ti", 10.79, -1.28, 0.83], ["Ti", 10.88, -7.83, 2.67], ["Ti", 10.63, -11.79, 6.34], ["Ti", 12.59, -7.79, -6.19], ["Ti", 12.55, -18.32, -0.86], ["Ti", 12.64, -7.83, -2.71], ["Ti", 12.61, -5.15, -4.52], ["Ti", 12.7, -7.87, 0.77], ["Ti", 12.59, -11.68, 0.86], ["Ti", 12.59, -5.21, -0.92], ["Ti", 12.71, -7.86, 4.57], ["Ti", 12.61, -9.95, 6.41], ["Ti", 12.65, -5.19, 2.72], ["Ti", 14.39, -14.39, -2.68], ["Ti", 12.6, -1.25, 2.75], ["Ti", 14.43, -11.73, -4.55], ["Ti", 14.31, -14.33, 0.78], ["Ti", 14.51, -11.77, -1.04], ["Ti", 14.26, -14.3, 4.57], ["Ti", 14.49, -11.78, 2.79], ["Ti", 14.38, -14.3, 8.05], ["Ti", 14.56, -11.81, 6.31], ["Ti", 1.87, -7.78, -9.8], ["Ti", 14.4, -11.78, 9.96], ["Ti", 1.81, -7.79, -6.33], ["Ti", 1.77, -5.12, -8.12], ["Ti", 1.78, -7.85, -2.71], ["Ti", 1.78, -14.44, -0.9], ["Ti", 1.79, -5.17, -4.59], ["Ti", 1.81, -7.82, 0.86], ["Ti", 1.77, -5.18, -0.85], ["Ti", 1.82, -7.86, 4.49], ["Ti", 1.82, -3.18, -2.75]]}, "run_times": ["relaxations with the learned potential PET-MAD, and not DFT, 4 runs (198 atoms): 34 to 48 s each on 4 vCPUs (AMD EPYC, Intel Xeon).", "PBEsol relaxation, in VASP, 4 runs (198 atoms): 1,616 to 2,552 s each on 32 vCPUs (AMD EPYC, Intel Xeon).", "r²SCAN single point with optical matrix elements, in VASP, 6 runs (198 atoms): 1,621 to 3,995 s each on 32 vCPUs (AMD EPYC, Intel Xeon).", "PBEsol single point with optical matrix elements, in VASP, 6 runs (198 atoms): 1,127 to 2,820 s each on 32 vCPUs (AMD EPYC, Intel Xeon).", "LDA single point with optical matrix elements, in VASP, 6 runs (198 atoms): 1,025 to 2,008 s each on 32 vCPUs (AMD EPYC, Intel Xeon)."]}